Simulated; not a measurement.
{"formula": "Nd2Te3", "space_group": "Pnma", "property": "relaxed structure and ground state", "method": {"name": "PBE", "program": "our DFT code", "in_general": "The crystal is relaxed with density functional theory in our DFT code, a plane-wave PAW code, using PBE, a GGA functional, with spin. DFT starts from a learned potential's guess (PET-MAD or PET-OMat) where that lies near the starting structure, and from the starting structure too where the guess goes far. A few collinear magnetic orders are tried wherever a moment survives, and the relaxation keeps the starting symmetry unless such an order lowers it. All this is at 0 K, for perfectly ordered crystals, without zero-point energy, spin–orbit coupling, a Hubbard U or long-range dispersion forces.", "caveats": ["Holding 4f in the core can leave false steps in formation energy against La and Lu, which keep it in the valence. We haven't measured them in PBE. A frozen 4f shell overstates the lanthanides' contraction. In our r²SCAN tests against measured cells, insulators' volumes were typically 2% too large with Pr or Nd and 1 to 2% too small with Dy to Tm, against 0.5% too large with Y, La or Lu.", "Our PAW files hold the 4f electrons of Nd in the core, as those of a trivalent ion, so its 4f moments and levels are left out unless a method treats that shell by name."]}, "notes": ["Nd is calculated as trivalent, with its 4f electrons held in the core, so their moment and levels are left out. Its PAW file is pslibrary's, regenerated by Quantum ESPRESSO 7.5's atomic code with an added f projector that was set by agreement with VASP.", "Holding 4f in the core can leave false steps in formation energy against La and Lu, which keep it in the valence. We haven't measured them in PBE. A frozen 4f shell overstates the lanthanides' contraction. In our r²SCAN tests against measured cells, insulators' volumes were typically 2% too large with Pr or Nd and 1 to 2% too small with Dy to Tm, against 0.5% too large with Y, La or Lu."], "values": {"volume_Å3_per_atom": 32.99, "density_g_per_cm3": 6.76, "formation_energy_eV_per_atom": -1.465, "band_gap_eV": 0.0, "magnetic_order_without_4f_moments": "none"}, "structure": {"cell": {"a": 12.37, "b": 4.436, "c": 12.025}, "sites": [["Nd", "4c", 0.0166, 0.25, 0.1877], ["Nd", "4c", 0.1965, 0.25, 0.497], ["Te", "4c", 0.1192, 0.25, 0.9427], ["Te", "4c", 0.2747, 0.25, 0.1974], ["Te", "4c", 0.4581, 0.25, 0.8772]], "relaxed_in": "PBE", "starting_structure": "a measured one from the Crystallography Open Database", "before_relaxation": {"space_group": "Pnma", "cell": {"a": 12.186, "b": 4.387, "c": 11.869}, "sites": [["Nd", "4c", 0.0153, 0.25, 0.1876], ["Nd", "4c", 0.196, 0.25, 0.4993], ["Te", "4c", 0.1196, 0.25, 0.9431], ["Te", "4c", 0.274, 0.25, 0.2], ["Te", "4c", 0.4562, 0.25, 0.8764]]}}, "measured": ["Measured at 153 K: a = 12.186 Å, b = 4.387 Å and c = 11.869 Å (Ijjaali and Ibers, Acta Crystallographica C, 2002; COD 2012921). The relaxed volume is 4.0% larger. In the measured cell, the relaxed fractional coordinates put every atom within 0.04 Å of its measured place."], "notes_on_the_results": {"notes": ["Relaxed Nd₂Te₃: space group Pnma, 20 atoms in the primitive cell, 32.99 Å³ per atom, 6.76 g/cm³", "Neighbours: Nd1 has 7 Te at 3.19 to 3.30 Å. Nd2 has 8 Te (7 at 3.25 to 3.31 and 1 at 3.73 Å). Te1 has 5 Nd (2 at 3.19, 1 at 3.21 and 2 at 3.25 Å). Te2 has 5 Nd (1 at 3.19, 3 at 3.30 and 1 at 3.73 Å). Te3 has 5 Nd (2 at 3.20, 2 at 3.26 and 1 at 3.31 Å).", "Formation energy: −1.465 eV per atom, from double hcp Nd (space group P6_3/mmc) and trigonal Te (space group P3_121).", "Magnetism: no moments. No lower state came from starting with parallel spins. Nd's 4f moment is left out, since its 4f electrons are held in the core.", "Band gap (PBE): none, or under 0.05 eV, as the valence and conduction bands touch or nearly do. The density of states at the Fermi level, averaged over about 0.1 eV, is 0.03 per eV per atom."]}, "run_times": {"this_calculation": ["The learned potential PET-OMat, first guess at the structure, which DFT may not use (20 atoms): 19 s on 4 vCPUs (Intel Xeon).", "Our DFT code, PBE single point, 4 runs (20 atoms): from 24 s (48 k-points, light settings) to 82 s (48 k-points, spin-polarised, light settings) on 4 vCPUs (AMD EPYC), summing to 3.2 min.", "Our DFT code, PBE single point (20 atoms, 144 k-points): 13 s on 16 vCPUs (AMD EPYC).", "Our DFT code, PBE relaxation (20 atoms, 84 k-points, 5 steps): 76 s on 16 vCPUs (Intel Xeon).", "Our DFT code, PBE single point with band energies, 3 runs (20 atoms, 84 k-points): from 15 s (bands at 11 k-points) to 27 s (bands at 74 k-points) on 16 vCPUs, summing to 60 s.", "Together these used 54 vCPU-minutes."]}}